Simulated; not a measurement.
{"formula": "La4ZnIn2", "space_group": "R-3m", "property": "plasma frequency and Fermi velocity", "method": {"name": "r²SCAN", "program": "The DFT code and BoltzTraP2 26.3.1", "known_error": "In our tests on 28 metals, its plasma frequencies missed the measured ones by 13% in the median and were mostly too high, most of all in the magnets Fe and FeSn, at 1.7 and 2.6 times the measured."}, "notes": ["BoltzTraP2 interpolated the bands from 1064 irreducible k-points. The sums over the Fermi surface are at 300 K, without spin–orbit coupling. The plasma frequency is Drude's, unscreened. All electrons are taken to have one mean free path λ, which isn't calculated. Correlations that make electrons heavier are left out.", "These are the figures of the magnetic order that is given, and can change much with that order."], "caution": "The crystal's structure or ground state is in some doubt; see the notes after the results.", "values": {"plasma_frequency_eV": 1.54, "rms_fermi_velocity_1e5_m_per_s": 2.07, "resistivity_times_mean_free_path_1e-16_ohm_m2": 46.0, "lowest_plasma_frequency_eV": 1.36, "highest_plasma_frequency_eV": 1.62, "resistivity_times_mean_free_path_along_best_axis_1e-16_ohm_m2": 39.9, "resistivity_times_mean_free_path_along_worst_axis_1e-16_ohm_m2": 66.1}, "structure": {"cell": {"a": 5.478, "c": 26.758}, "sites": [["La", "6c", 0, 0, 0.1245], ["La", "6c", 0, 0, 0.3753], ["Zn", "3a", 0, 0, 0], ["In", "6c", 0, 0, 0.2498]], "relaxed_in": "r²SCAN", "starting_structure": "a calculated one from the Alexandria database"}, "ground_state": {"method": "r²SCAN", "program": "dft", "energy_above_hull_meV_per_atom": 97, "magnetic_order": "antiferromagnetic", "kind_of_order_is_decided_in_this_method": false}, "notes_on_the_results": {"notes": ["The plasma frequency is 1.62 eV in the ab plane and 1.36 along c, with a root mean square of 1.54. On their own k-mesh, these sums have 0.70 states per eV and atom at the Fermi level.", "The resistivity times λ is 39.9 × 10⁻¹⁶ Ω m² in the ab plane and 66.1 along c, with a harmonic mean of 46.0.", "The remaining notes are on the crystal's structure and ground state.", "The magnetic order is undecided, since the lowest states are too close to rank with confidence. DFT often gives a metal weak moments that the real one lacks, so this one's may not be real."]}, "run_times": {"this_property": ["r²SCAN single point with band energies, 10 runs (14 atoms, 256 k-points, spin-polarised): from 46 s (bands at 49 k-points) to 6.7 min (bands at 532 k-points) on 16 vCPUs (Intel Xeon), summing to 36 min.", "BoltzTraP2, band interpolation and Boltzmann transport, 5 runs (14 atoms, 22 bands): from 5 s (24 irreducible k-points) to 18 s (1,064 irreducible k-points) on 4 vCPUs (AMD EPYC), summing to 39 s.", "Together these used 9.5 vCPU-hours."]}}